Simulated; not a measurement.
{"formula": "Na4ThSe4", "space_group": "C2/m", "property": "refractive index and optical absorption", "method": {"name": "r²SCAN+rVV10 by independent particles, moved to HSE06's gap, without excitons, local fields, phonons or spin–orbit coupling", "program": "dft", "known_error": "In our tests on 54 crystals with direct gaps over 1.2 eV, it missed the refractive index measured below the gap by 3% on average, while Abbe numbers were about a quarter too high, and absorption near the edge was often only half the measured."}, "notes": ["The onsets share the error of HSE06's gap. In our tests on 150 semiconductors to which it gave 1 to 4 eV, HSE06 missed the measured gap by 0.3 eV on average, and was up to about 1 eV too narrow in ionic ones.", "Coordinates of k are in the reciprocal axes of the conventional cell.", "The remaining notes are on the crystal's structure and ground state.", "The gap in r²SCAN+rVV10 is typically 20 to 30% too narrow, by our tests."], "values": {"refractive_index_at_long_wavelengths": 2.12, "electronic_permittivity": 4.51, "refractive_index_at_589_nm": 2.26, "refractive_index_at_589_nm_by_polarisation": {"at 25° from c": 2.19, "along b": 2.29, "at 58° from a": 2.3}, "birefringence_at_long_wavelengths": 0.093, "birefringence_at_589_nm": 0.112, "abbe_number": 10, "onset_of_direct_absorption_at_1_per_μm_eV": 3.07, "onset_above_band_gap_eV": 0.16, "onset_of_direct_absorption_at_10_per_μm_eV": 3.67, "direct_absorption_at_589_nm_per_μm": 0, "efficiency_of_an_ideal_solar_cell_0.5_μm_thick_by_direct_absorption_percent": 3.7}, "structure": {"cell": {"a": 14.109, "b": 4.314, "c": 10.35, "beta": 122.34}, "sites": [["Na", "4i", 0.2032, 0, 0.8191], ["Na", "4i", 0.3616, 0, 0.6103], ["Th", "2a", 0, 0, 0], ["Se", "4i", 0.2143, 0, 0.2854], ["Se", "4i", 0.4203, 0, 0.1142]], "relaxed_in": "r²SCAN+rVV10", "starting_structure": "a calculated one from the Alexandria database"}, "ground_state": {"method": "r²SCAN+rVV10", "program": "dft", "energy_above_hull_meV_per_atom": 54, "magnetic_order": "none"}, "notes_on_the_results": {"notes": ["Every transition is moved up by 0.35 eV, which makes the least direct gap 2.92 eV, as in HSE06. That is also its band gap.", "The transition across r²SCAN+rVV10's least direct gap, at the zone-boundary point k = (1, 0, −0.5), is weak: its Kane energy 2|p|²/m is 0.06 eV, as a mean over polarisations. The first transition at that point whose mean Kane energy is 1 eV or more lies 0.83 eV higher.", "Some polarisation reaches 1 per μm at 3.02 eV, and at 3.43 eV all of them do, a spread of 0.41 eV. The first polarisation lies at 20° from a and the last at 56° from c, 86° apart.", "Up to 10 eV, the mean ε₂, smoothed by 0.1 eV, has peaks of 6.8 at 4.8 eV and 4.9 at 6.4 eV.", "Sunlight (AM1.5G) offers 2.3 mA/cm² above the band gap of 2.92 eV, of which a film 500 nm thick on a mirror, with no reflection at its front, absorbs 1.6. With only the radiative loss of a perfect absorber with that gap, a film's efficiency would be 3.7%."]}, "run_times": {"this_property": ["HSE06 single point with band energies (9 atoms, 54 k-points, bands at 4 k-points): 27 s on 16 vCPUs (Intel Xeon).", "r²SCAN+rVV10 single point with independent-particle optics (9 atoms, 81 k-points, 116 bands, k·p interpolation between the k-points): 97 s on 4 vCPUs (Intel Xeon).", "r²SCAN+rVV10 single point with independent-particle optics (9 atoms, 81 k-points, 1 k-point for the optics, 33 empty bands): 40 s on 4 vCPUs (Intel Xeon).", "Together these used 16 vCPU-minutes."]}}